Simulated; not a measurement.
{"formula": "Nb2Te3O11", "space_group": "P2_12_12", "property": "electric field gradients and quadrupole couplings", "method": {"name": "r²SCAN", "program": "dft", "known_error": "In our tests on 74 crystals, 83 quadrupole couplings of various elements lay typically 10% from the measured ones, and within 25% four times in five, though small ones can be far off."}, "notes": ["The gradients are for atoms at rest. Vzz is the tensor's principal value of largest size. A coupling is the size of eQVzz/h, for the isotope's tabulated quadrupole moment Q (Stone, IAEA, INDC(NDS)-0833, 2021). A site's number counts its element's sites in the structure's order.", "Spin–orbit coupling is left out, which can move the gradients at and beside Te. In our tests it moved some heavy elements' by next to nothing, and Bi's in Bi₂Se₃ by over half.", "The remaining notes are on the crystal's structure and ground state.", "In a wide-gap oxide of Ti, V, Nb, Ta, Mo or W, the gap in r²SCAN is typically 0 to 15% below the measured edge of absorption, by our tests."], "caution": "Some of these results are doubtful; see the notes after them.", "values": {"sites": {"Nb": {"Vzz_1e21_V_per_m2": -3.52, "asymmetry": 0.32, "Vzz_axis": "at 55° to its shortest bond (to O)", "isotope": "93Nb", "quadrupole_coupling_size_MHz": 27.3, "highest_NQR_line_MHz": 4.51}, "Te1": {"Vzz_1e21_V_per_m2": -44.6, "asymmetry": 0.43}, "Te2": {"Vzz_1e21_V_per_m2": -45.8, "asymmetry": 0.2}, "O1": {"Vzz_1e21_V_per_m2": -2.29, "asymmetry": 0.9, "isotope": "17O", "quadrupole_coupling_size_MHz": 1.41, "highest_NQR_line_MHz": 0.381}, "O2": {"Vzz_1e21_V_per_m2": 11.2, "asymmetry": 0.1, "isotope": "17O", "quadrupole_coupling_size_MHz": 6.93, "highest_NQR_line_MHz": 2.07}, "O3": {"Vzz_1e21_V_per_m2": 11.4, "asymmetry": 0.34, "isotope": "17O", "quadrupole_coupling_size_MHz": 7.05, "highest_NQR_line_MHz": 2.07}, "O4": {"Vzz_1e21_V_per_m2": 10.5, "asymmetry": 0.07, "isotope": "17O", "quadrupole_coupling_size_MHz": 6.52, "highest_NQR_line_MHz": 1.95}, "O5": {"Vzz_1e21_V_per_m2": -1.04, "asymmetry": 0.26, "isotope": "17O", "quadrupole_coupling_size_MHz": 0.643, "highest_NQR_line_MHz": 0.19}, "O6": {"Vzz_1e21_V_per_m2": 10.3, "asymmetry": 0.18, "isotope": "17O", "quadrupole_coupling_size_MHz": 6.35, "highest_NQR_line_MHz": 1.89}}}, "structure": {"cell": {"a": 7.8, "b": 15.764, "c": 4.028}, "sites": [["Nb", "4c", 0.1284, 0.3983, 0.2523], ["Te", "2a", 0, 0, 0.1372], ["Te", "4c", 0.1902, 0.2032, 0.8587], ["O", "2b", 0, 0.5, 0.1959], ["O", "4c", 0.0819, 0.6722, 0.2114], ["O", "4c", 0.1366, 0.1148, 0.1597], ["O", "4c", 0.1461, 0.9563, 0.8063], ["O", "4c", 0.1485, 0.3933, 0.697], ["O", "4c", 0.2486, 0.782, 0.8123]], "relaxed_in": "r²SCAN", "starting_structure": "a measured one from the Crystallography Open Database"}, "ground_state": {"method": "r²SCAN", "program": "dft", "energy_above_hull_meV_per_atom": 0, "magnetic_order": "none"}, "notes_on_the_results": {"notes": ["By Löwdin's projections, Nb's d orbitals hold 3.01 electrons, and dxy + dx²−y² − (dxz + dyz)/2 − dz² is −0.03, with z along the axis of Vzz. These counts move charge from anions to cations, so they compare only between sites with like neighbours, and to about 0.03 electron. A positive imbalance makes Vzz more positive, but uneven p orbitals, which aren't counted, often outweigh it.", "Where the asymmetry is near 1, Vzz's sign and axis say little."]}, "run_times": {"this_property": ["r²SCAN single point with electric field gradients (32 atoms, 80 k-points): 22 s on 16 vCPUs (AMD EPYC).", "r²SCAN single point (32 atoms, 80 k-points): 31 s on 16 vCPUs (AMD EPYC).", "Together these used 14 vCPU-minutes."]}}